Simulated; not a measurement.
{"formula": "KTbSiS4", "space_group": "P2_1", "property": "band gap", "method": {"name": "HSE06, without phonons or spin–orbit coupling", "program": "our DFT code", "known_error": "In our tests on six semiconductors with 4f electrons in the core, HSE06's gap was narrower than the measured one, mostly an edge of absorption, by 0.35 eV on average and by up to 0.6."}, "notes": ["HSE06's band edges were sought on its k-mesh, at points where the ground state's bands lie at or near their edges, and where its own levels pointed to a narrower gap. So a place that symmetry doesn't fix is usually taken from those bands, and is only rough.", "Real 4f levels can lie within the gap, and absorb light below it.", "Coordinates of k are in the reciprocal axes of the conventional cell.", "The remaining notes are on the crystal's structure and ground state.", "Tb is calculated as trivalent, with its 4f electrons held in the core, so their moment and levels are left out. Its PAW file is pslibrary's, regenerated with an added f projector that was set by agreement with VASP."], "caution": "The crystal's structure or ground state is in some doubt; see the notes after the results.", "structure": {"cell": {"a": 6.371, "b": 6.569, "c": 8.494, "beta": 107.85}, "sites": [["K", "2a", 0.2314, 0, 0.4353], ["Tb", "2a", 0.2705, 0.0184, 0.9492], ["Si", "2a", 0.2815, 0.4836, 0.1788], ["S", "2a", 0.082, 0.4333, 0.9313], ["S", "2a", 0.0856, 0.484, 0.3368], ["S", "2a", 0.4805, 0.7496, 0.2078], ["S", "2a", 0.4774, 0.749, 0.7748]], "relaxed_in": "r²SCAN+rVV10", "starting_structure": "a calculated one from the Open Quantum Materials Database"}, "values": {"band_gap_eV": 3.78, "gap_type": "indirect", "valence_top_at": "Γ", "conduction_bottom_at": "near k = (0.44, 0, −0.14)", "least_direct_gap_eV": 3.85, "least_direct_gap_at": "zone-boundary point k = (0.5, 0, −0.5)"}, "ground_state": {"method": "r²SCAN+rVV10", "program": "our DFT code", "energy_above_hull_meV_per_atom": 0, "band_gap_eV": 3.14, "magnetic_order_without_4f_moments": "none"}, "notes_on_the_results": {"notes": ["The remaining notes are on the crystal's structure and ground state.", "Learned potentials relaxed some other structures of this formula and put them higher, and DFT didn't calculate them, so one may still be lower."]}, "run_times": {"this_property": ["Our DFT code, HSE06 single point with band energies (14 atoms, 3×3×3 k-mesh, bands at 8 k-points): 81 s on 16 vCPUs (AMD EPYC)."]}}